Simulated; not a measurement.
{"formula": "Sr5Nb4O15", "space_group": "P-3c1", "property": "phonon spectrum", "method": {"name": "harmonic phonons by finite displacements in r²SCAN", "program": "The DFT code for the forces and phonopy 4.13 for the interpolation, with our own scripts for the force constants and sums", "known_error": "In our tests of r²SCAN on insulators without moments, the highest optical frequency at Γ, without any longitudinal shift, was typically 1.3% from the measured one (91 crystals) and the entropy at 298 K 1.2% (62), with nine in ten within about 6 and 4%, but one soft polar mode was 30% too low."}, "notes": ["The force constants are from frozen waves at 4 distinct wavevectors, on a superlattice that is at least 11 Å across.", "The LO–TO splitting is from Born charges and ε∞ found by perturbation theory with r²SCAN.", "The optical frequencies at Γ are without the shift of the longitudinal modes.", "The sums over the modes are given whether or not the crystal survives to each temperature, and leave out anharmonicity and thermal expansion.", "An instability between the calculated wavevectors could be missed, as could a weak one to a uniform strain.", "The Debye temperature is that of a Debye spectrum with the same mean frequency, and can lie far from the usual one, which rests on the sound waves.", "The dispersion's lines are in the reciprocal axes of the conventional cell, and run from Γ up to the wave that doubles the primitive cell. A point with * is interpolated, which is least sure for the lowest branches, and can make a real mode imaginary. At ζ = 0 the longitudinal modes have their shift for that direction. Only the lowest and the highest modes are listed, and … stands for the rest.", "The remaining notes are on the crystal's structure and ground state.", "In a wide-gap oxide of Ti, V, Nb, Ta, Mo or W, the gap in r²SCAN is typically 0 to 15% below the measured edge of absorption, by our tests."], "structure": {"cell": {"a": 5.671, "c": 22.955}, "sites": [["Sr", "2a", 0, 0, 0.25], ["Sr", "4d", "1/3", "2/3", 0.0297], ["Sr", "4d", "1/3", "2/3", 0.3584], ["Nb", "4c", 0, 0, 0.0906], ["Nb", "4d", "1/3", "2/3", 0.1972], ["O", "6f", 0.4571, 0, 0.25], ["O", "12g", 0.1025, 0.3322, 0.4444], ["O", "12g", 0.12, 0.3321, 0.6539]], "relaxed_in": "r²SCAN", "starting_structure": "a measured one from the Crystallography Open Database"}, "values": {"has_imaginary_modes": false, "highest_frequency_cm-1": 851, "optical_frequencies_at_gamma_cm-1": [41, 41, 51, 51, 64, 64, 67, 67, 68, 82, 82, 92, 97, 97, 103, 107, 115, 117, 117, 118, 118, 119, 121, 127, 130, 131, 134, 134, 135, 135, 136, 144, 144, 145, 145, 157, 157, 160, 160, 163, 163, 166, 176, 176, 180, 180, 182, 182, 183, 186, 186, 197, 200, 205, 215, 219, 219, 221, 221, 233, 236, 236, 241, 241, 244, 244, 250, 250, 253, 256, 256, 270, 270, 271, 275, 275, 276, 290, 290, 300, 308, 308, 316, 316, 319, 319, 334, 334, 345, 345, 362, 362, 374, 374, 394, 402, 402, 407, 407, 410, 413, 416, 420, 422, 428, 432, 434, 434, 434, 435, 435, 532, 532, 532, 532, 566, 566, 567, 567, 568, 568, 569, 569, 595, 672, 672, 673, 673, 681, 681, 681, 681, 750, 787, 790, 818, 819, 845, 847, 849, 850], "highest_longitudinal_frequency_at_gamma_cm-1": 851, "frequencies_at_zone_boundary_cm-1": {"A": [24, 24, 24, 24, 41, 41, 61, 61, 61, 61, 73, 73, 73, 73, 100, 100, 106, 106, 106, 106, 115, 115, 124, 124, 128, 128, 128, 128, 129, 129, 138, 138, 138, 138, 140, 140, 152, 152, 152, 152, 162, 162, 162, 162, 176, 176, 177, 177, 177, 177, 185, 185, 185, 185, 199, 199, 212, 212, 220, 220, 220, 220, 238, 238, 238, 238, 239, 239, 249, 249, 253, 253, 253, 253, 272, 272, 272, 272, 275, 275, 290, 290, 308, 308, 318, 318, 318, 318, 339, 339, 339, 339, 369, 369, 369, 369, 394, 394, 405, 405, 405, 405, 413, 413, 421, 421, 428, 428, 433, 433, 435, 435, 435, 435, 532, 532, 532, 532, 566, 566, 566, 566, 569, 569, 569, 569, 672, 672, 672, 672, 681, 681, 681, 681, 751, 751, 789, 789, 820, 820, 846, 846, 850, 850], "M": [37, 49, 69, 77, 78, 82, 89, 90, 91, 92, 93, 96, 96, 98, 100, 100, 104, 104, 105, 107, 108, 109, 113, 115, 116, 119, 122, 124, 126, 134, 140, 141, 144, 147, 152, 152, 152, 159, 159, 163, 166, 168, 173, 175, 176, 176, 183, 188, 192, 195, 196, 198, 202, 205, 213, 214, 216, 217, 228, 231, 234, 234, 238, 246, 249, 255, 258, 258, 259, 263, 269, 276, 277, 280, 282, 282, 292, 300, 301, 301, 303, 304, 305, 311, 321, 323, 332, 343, 346, 347, 350, 354, 354, 354, 358, 359, 365, 366, 374, 376, 397, 397, 399, 402, 408, 410, 414, 416, 443, 446, 452, 453, 469, 470, 490, 493, 512, 518, 520, 520, 565, 566, 570, 571, 609, 610, 618, 620, 680, 681, 687, 687, 742, 742, 782, 790, 790, 800, 811, 812, 835, 836, 836, 837], "L": [42, 42, 72, 72, 81, 81, 90, 90, 91, 91, 94, 94, 97, 97, 100, 100, 104, 104, 107, 107, 108, 108, 113, 113, 118, 118, 122, 122, 130, 130, 142, 142, 145, 145, 152, 152, 155, 155, 163, 163, 165, 165, 173, 173, 178, 178, 186, 186, 195, 195, 197, 197, 203, 203, 213, 213, 216, 216, 232, 232, 235, 235, 239, 239, 254, 254, 256, 256, 263, 263, 272, 272, 278, 278, 283, 283, 296, 296, 300, 300, 305, 305, 307, 307, 322, 322, 336, 336, 348, 348, 352, 352, 354, 354, 358, 358, 365, 365, 375, 375, 397, 397, 399, 399, 409, 409, 416, 416, 444, 444, 453, 453, 470, 470, 491, 491, 515, 515, 521, 521, 566, 566, 571, 571, 610, 610, 619, 619, 680, 680, 687, 687, 742, 742, 784, 784, 797, 797, 812, 812, 835, 835, 836, 836]}, "dispersion_cm-1": {"(ζ, 0, 0)": {"ζ = 0": [0, 0, 0, 41, 41, 51, 53, 64, 64, 67, 68, 79, 82, 92, 94, 97, 97, 103, 107, 115, "…", 819, 845, 847, 849, 850], "ζ = 1/4*": [51, 55, 58, 59, 69, 70, 77, 82, 85, 86, 92, 92, 96, 100, 103, "…", 813, 842, 842, 846, 847], "ζ = 1/2": [37, 49, 69, 77, 78, 82, 89, 90, 91, 92, 93, 95, 96, 98, 100, "…", 812, 835, 836, 836, 837]}, "(ζ, ζ, 0)": {"ζ = 0": [0, 0, 0, 41, 41, 51, 53, 64, 64, 67, 68, 79, 82, 92, 94, 97, 97, 103, 107, 115, "…", 819, 845, 847, 849, 850], "ζ = 1/3*": [69, 71, 71, 71, 74, 74, 81, 88, 96, 96, 100, 100, 106, 106, 106, 106, 107, 107, 107, 109, 109, 111, 112, 112, "…", 803, 803, 831, 832, 834, 835], "ζ = 1/2": [37, 49, 69, 77, 78, 82, 89, 90, 91, 92, 93, 95, 96, 98, 100, "…", 812, 835, 836, 836, 837]}, "(0, 0, ζ)": {"ζ = 0": [0, 0, 0, 41, 41, 51, 51, 64, 64, 67, 67, 68, 82, 82, 92, 97, 97, 103, 115, 115, 117, 117, 118, 118, 119, "…", 822, 845, 847, 850, 851], "ζ = 1/4*": [12, 12, 21, 35, 35, 56, 56, 59, 63, 63, 69, 69, 79, 79, 96, 100, 100, 102, 112, 112, 115, 115, 120, "…", 822, 845, 846, 850, 850], "ζ = 1/2": [24, 24, 24, 24, 41, 41, 61, 61, 61, 61, 73, 73, 73, 73, 100, 100, 106, 106, 106, 106, 115, 115, 124, 124, 128, 128, 128, 128, 129, 129, 138, 138, 138, 138, 140, 140, 152, 152, 152, 152, 162, 162, 162, 162, 176, 176, "…", 751, 751, 789, 789, 820, 820, 846, 846, 850, 850]}}, "density_of_states": {"bin_width_cm-1": 50, "percent_of_modes": [1, 9, 15, 12, 9, 10, 8, 7, 7, 2, 3, 3, 3, 3, 1, 3, 4, 0]}, "mean_frequency_cm-1": 323, "mean_frequency_by_element_cm-1": {"Sr": 130, "Nb": 259, "O": 405}, "debye_temperature_of_the_mean_frequency_K": 620, "widest_gap_cm-1": 13, "branch_groups": [{"branches": 114, "range_cm-1": [0, 477], "kinetic_energy_percent": {"O": 55, "Sr": 26, "Nb": 19}}, {"branches": 26, "range_cm-1": [490, 822], "kinetic_energy_percent": {"O": 91}}, {"branches": 4, "range_cm-1": [831, 851], "kinetic_energy_percent": {"O": 96}}], "zero_point_energy_meV_per_atom": 60.1, "vibrational_free_energy_meV_per_atom": {"50 K": 60, "100 K": 58, "200 K": 47, "298 K": 27, "600 K": -69, "1000 K": -253}, "vibrational_entropy_J_per_K_mol_atoms": {"50 K": 1.7, "100 K": 6.2, "200 K": 15.2, "298 K": 22.5, "600 K": 37.8, "1000 K": 50.0}, "isochoric_heat_capacity_J_per_K_mol_atoms": {"50 K": 3.8, "100 K": 9.5, "200 K": 16.5, "298 K": 19.9, "600 K": 23.3, "1000 K": 24.3}, "isochoric_specific_heat_at_298_K_J_per_g_K": 0.454, "mean_on_site_force_constant_N_per_m": {"Sr": 106, "Nb": 523, "O": 195}, "rms_displacement_along_one_axis_at_298_K_Å": {"Sr": 0.089, "Nb": 0.06, "O": 0.096}, "rms_displacement_along_one_axis_at_0_K_Å": {"Sr": 0.042, "Nb": 0.032, "O": 0.06}, "rms_displacement_by_axis_at_298_K_Å": {"Sr": {"c": 0.093, "perpendicular to c": 0.086}, "Nb": {"c": 0.059, "perpendicular to c": 0.061}, "O": {"c": 0.1, "perpendicular to c": 0.094}}}, "measured": ["The measured heat capacity is 19.91 J/(K·mol of atoms), at 298 K, by differential scanning calorimetry (Samui et al., International Journal of Thermodynamics, 2023).", "The measured standard entropy is 21.85 J/(K·mol of atoms), at 298 K (quoted by Samui et al., International Journal of Thermodynamics, 2023).", "A measured heat capacity is at constant pressure, and so tends to lie above one at constant volume. It also includes any share of the spins and of the conduction electrons.", "A measured entropy includes any share of the spins and of the conduction electrons, and what expansion adds, which a value at a fixed volume leaves out.", "Measured: heat capacity 478.6 J/(mol K) (298 K, calorimetry).", "Measured: heat capacity 477.8 J/(mol K), or 19.91 J/(K·mol of atoms) (powder, 298 K, DSC).", "Measured: heat capacity 477.8 J/(mol K) (powder, 298 K, DSC).", "Measured: standard entropy 524.4 J/(mol K), or 21.85 J/(K·mol of atoms) (298 K, literature standard entropy).", "Measured: standard entropy 524.4 J/(mol K) (298 K, literature standard entropy)."], "ground_state": {"method": "r²SCAN", "program": "dft", "energy_above_hull_meV_per_atom": 0, "magnetic_order": "none"}, "notes_on_the_results": {"notes": ["The zone's boundary is listed only where a wave doubles the cell. The softest mode there has 41% of its kinetic energy on Sr, 35% on Nb and 25% on O, and moves the atoms mostly perpendicular to c."]}, "run_times": {"this_property": ["r²SCAN single point, 113 runs: from 31 s (48 atoms, 72 k-points) to 3.4 min (96 atoms, 36 k-points) on 16 vCPUs (AMD EPYC), summing to 3.5 h.", "r²SCAN DFPT permittivity and Born charges with their ground state (48 atoms, 16 k-points, further k-points of its own for the field's response): 76 s on 16 vCPUs (AMD EPYC).", "phonopy, phonon spectrum and thermal properties from given force constants (48 atoms): 31 s on 4 vCPUs (Intel Xeon).", "phonopy, phonon density of states from given force constants (48 atoms): 5 s on 4 vCPUs (Intel Xeon).", "phonopy, phonon dispersion from given force constants (48 atoms): 3 s on 4 vCPUs (Intel Xeon).", "Together these used 57 vCPU-hours."]}}